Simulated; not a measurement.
{"formula": "C6H5IN2O2", "space_group": "P-1", "property": "Bader charges", "method": {"name": "r²SCAN+rVV10, with Bader's analysis of the density", "program": "our DFT code", "known_error": "In our tests on over 100 crystals, our DFT code's and VASP's mean charges of an element differed by 0.01 e in the median, and by about 0.3 e at most, in perchlorates, where our DFT code's match a calculation with all the electrons."}, "notes": ["Sites are numbered by element in the order of the structure's list, and are given only where an element's atoms differ by 0.05 e or more.", "A Bader charge is not an oxidation state: in a salt it's usually smaller, and in an alloy it also counts how the atoms share the space.", "Our own script averages the atoms' charges, and gives any maximum of the density on a bond between two like atoms of a non-metal or metalloid to those atoms.", "The values leave out spin–orbit coupling."], "caution": "The crystal's structure or ground state is in some doubt; see the notes after the results.", "values": {"mean_charges_e": {"C": 0.09, "H": 0.24, "O": -0.52, "N": -0.45, "I": 0.18}, "charges_of_unlike_sites_e": {"C1": 0.53, "C2": 0.02, "C3": 0.23, "C4": -0.27, "C5": 0.02, "C6": 0.03, "H1": 0.44, "H2": 0.12, "H3": 0.44, "H4": 0.11, "H5": 0.08, "N1": -1.25, "N2": 0.34}, "mean_basin_volumes_Å3": {"C": 10.0, "H": 5.0, "O": 16.0, "N": 11.2, "I": 41.5}}, "structure": {"cell": {"a": 6.287, "b": 7.371, "c": 8.197, "alpha": 73.13, "beta": 85.88, "gamma": 86.13}, "sites": [["C", "2i", 0.0569, 0.1697, 0.1516], ["C", "2i", 0.0642, 0.6661, 0.1897], ["C", "2i", 0.1351, 0.2434, 0.848], ["C", "2i", 0.1444, 0.736, 0.886], ["C", "2i", 0.1981, 0.1633, 0.0132], ["C", "2i", 0.2029, 0.6562, 0.053], ["H", "2i", 0.0505, 0.1359, 0.408], ["H", "2i", 0.1085, 0.606, 0.3203], ["H", "2i", 0.2644, 0.0307, 0.329], ["H", "2i", 0.3547, 0.0937, 0.0361], ["H", "2i", 0.3594, 0.5866, 0.0774], ["O", "2i", 0.2304, 0.2957, 0.5613], ["O", "2i", 0.4683, 0.1653, 0.7432], ["N", "2i", 0.1105, 0.0788, 0.315], ["N", "2i", 0.2871, 0.2336, 0.7087], ["I", "2i", 0.3638, 0.7217, 0.6847]], "relaxed_in": "r²SCAN+rVV10", "starting_structure": "a measured one from the Crystallography Open Database"}, "ground_state": {"method": "r²SCAN+rVV10", "program": "our DFT code", "energy_above_hull_meV_per_atom": 433, "magnetic_order": "none"}, "notes_on_the_results": {"notes": ["The remaining notes are on the crystal's structure and ground state.", "In our tests on crystals of molecules, so narrow a gap in r²SCAN+rVV10 was typically 25 to 40% narrower than HSE06's, which may itself be too narrow."]}, "run_times": {"this_property": ["Our DFT code, r²SCAN+rVV10 single point with Bader charges (32 atoms, 120 k-points): 29 s on 16 vCPUs (AMD EPYC)."]}}